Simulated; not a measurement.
{"material": "amorphous SiO₂/largely crystalline HfO₂ with an oxide layer of Y", "family": "dipole layers between amorphous silica and largely crystalline hafnia", "design": {"dopant": "Y", "codopant": null, "share": 50}, "added_cations_1e14_per_cm2": {"Y": 7.26}, "method": "Learned potentials made this structure. NEP89 quenched the two films, and PET-MAD relaxed them, and then, with every mass set to 25 u, melted the middle of the stack at 5000 K, held it at 3200 K for 4.5 ps, cooled it to 1400 K in 9 ps and then to 100 K, and relaxed it. r²SCAN at 500 eV (PAW, Γ point, dipole correction) then relaxed it for up to 12 steps, towards 0.12 eV/Å. Atoms tagged 0 stayed where the potentials put them, and those tagged 2 moved as one body. The undoped stacks' and crystalline oxides' values were calculated beforehand in the DFT code, with the same PAW files. A threshold shift is the vacuum step of a blank, which is the same stack with a layer of HfO₂, less this stack's.", "check_against_measurements": "This method missed its check: for six elements, differences between mean shifts were 0.32 V off, where 0.25 was allowed and predicting no change gives 0.44. That supports a large change's direction, and not its size. The other quantities are unchecked. Measured with Y alone, in other stacks: −0.14 V for 0.1 nm of its oxide, and −0.22 V for 0.7 nm (Zheng et al., IEEE Transactions on Electron Devices, 2022).", "limits": "There is no silicon channel, gate metal or fixed charge, and the layer was put at the interface by hand. The potentials have no explicit long-range electrostatics. PET-MAD's energies favour large dipoles more than r²SCAN's do, so it probably exaggerates differences between layers. The slab's free faces can set its gap. The melt's height is fixed by an assumed volume for each oxide, which the added thickness mostly repeats.", "note": "This is one small glass. Its step scatters from glass to glass by 0.6 to 1.2 V, depending on the layer, so only the mean of many is a prediction. A state's shares are as the DFT code divides it among the atoms, and another division would give other shares.", "zero_of_the_shifts": "The blank only adds HfO₂ to HfO₂, which should shift nothing, yet its vacuum step lies 0.26 ± 0.05 V from that of the stack with no layer, for an unknown cause. So the zero of these shifts is unsure by about that much, and those from the blank were mostly more negative than the measured ones.", "threshold_shift_of_all_cells_V": {"mean": -0.468, "standard_error": 0.07, "cells": 128, "mean_from_the_stack_with_no_layer": -0.203}, "r2SCAN": {"vacuum_step_hafnia_less_silica_eV": -1.199, "slab_gap_eV": 3.99, "highest_filled_state_shares": {"O": 0.95, "Si": 0.0, "Hf": 0.03, "Y": 0.02}, "lowest_empty_state_shares": {"O": 0.41, "Si": 0.0, "Hf": 0.58, "Y": 0.01}, "threshold_shift_V": -0.446, "largest_force_left_eV_per_angstrom": 0.426, "dopants": {"Y": {"effective_coordination_number": 5.41, "oxygen_bond_angstrom": 2.268, "share_of_its_oxygens_on_Si": 0.16, "share_of_its_oxygens_on_Hf": 0.77}}, "Si_O_Si_bridges": 46, "oxygens_on_one_Si": 4, "O_O_bonds": 0}, "structure_from_the_learned_potentials": {"cell_angstrom": [10.5, 10.5, 29.0], "elements": "O O O O O O Si Si Si O O O Si O Si Si Si Si O O O O O Si O O O Si O O Si O O O Si O O O Si O O Si O O O O O Si Si O Si O O O O O Si O O Si O Si O Si Si Si O O Si O O O O Hf Hf O Hf Hf O O Hf O O O Hf O O O O O O O Hf O Hf O O O O O Hf Hf O O O Hf Hf Hf O Hf O Hf O O O Hf O Hf O O O O O Hf O O O O O Hf O O Hf O Hf O O O Hf O O Hf Hf O Y Y O Y O O O Y Y O O O O O Y Y Y O O O", "tags": "11001100000011010001100001110101101101101100000100001011100001010101011112222112122221212122212121222122211211112112121221211112221211111111221211111111111111111111", "positions_angstrom": [[0.939, 5.128, 11.817], [3.306, 5.413, 10.559], [2.245, 6.961, 5.838], [9.739, 0.756, 5.051], [0.884, 1.174, 10.983], [7.548, 10.185, 9.646], [4.377, 3.445, 6.619], [8.325, 4.834, 6.4], [2.793, 5.748, 6.766], [3.972, 4.904, 5.987], [1.731, 2.239, 8.69], [9.006, 8.667, 5.379], [5.456, 10.469, 12.085], [3.635, 7.923, 10.385], [6.05, 4.673, 8.628], [8.059, 0.176, 11.134], [5.438, 9.182, 6.456], [8.047, 7.608, 6.176], [8.058, 1.578, 6.822], [2.47, 3.097, 11.166], [2.905, 7.274, 12.905], [2.16, 9.079, 7.589], [0.265, 2.458, 6.628], [9.608, 6.411, 8.411], [4.755, 3.789, 8.18], [6.924, 3.926, 9.813], [1.404, 7.791, 15.692], [0.545, 10.119, 11.108], [3.973, 8.956, 5.78], [8.746, 4.313, 11.757], [6.451, 1.424, 6.7], [7.924, 1.818, 11.176], [3.158, 4.739, 13.218], [10.213, 9.863, 7.258], [10.071, 4.791, 10.932], [0.056, 3.521, 10.064], [1.187, 9.284, 5.181], [5.511, 6.07, 9.314], [6.184, 2.566, 13.773], [9.506, 5.06, 7.512], [9.588, 6.004, 9.973], [2.547, 4.61, 11.718], [5.422, 9.258, 8.099], [1.712, 4.614, 7.238], [3.032, 2.526, 6.506], [6.487, 8.022, 6.049], [5.645, 2.652, 5.988], [3.95, 6.53, 9.578], [9.346, 2.083, 5.962], [3.34, 6.514, 8.079], [2.411, 8.58, 6.053], [6.914, 4.845, 7.247], [7.01, 9.961, 12.164], [8.411, 7.38, 7.785], [0.496, 9.456, 9.673], [9.5, 10.116, 11.626], [1.306, 2.493, 10.214], [0.404, 7.352, 8.182], [8.251, 6.157, 5.463], [1.647, 2.975, 7.26], [6.047, 0.08, 5.896], [3.114, 8.48, 11.868], [5.942, 1.275, 8.233], [7.45, 3.391, 11.269], [10.173, 9.781, 5.638], [5.999, 10.425, 9.125], [8.738, 3.546, 5.478], [5.153, 0.239, 10.484], [0.667, 8.96, 8.202], [6.294, 3.564, 12.418], [1.772, 9.4, 11.868], [5.434, 1.232, 13.093], [6.618, 1.703, 18.25], [1.95, 4.453, 22.416], [8.947, 4.447, 22.422], [0.198, 0.311, 22.125], [0.204, 7.036, 23.518], [0.09, 8.534, 19.798], [4.933, 8.695, 17.839], [7.202, 5.562, 22.138], [7.282, 8.415, 19.83], [7.202, 0.313, 22.131], [5.453, 5.893, 23.949], [0.183, 3.033, 21.934], [3.7, 1.783, 23.517], [8.986, 9.633, 20.346], [1.948, 0.643, 23.934], [7.329, 4.301, 18.18], [5.447, 3.081, 23.902], [6.747, 6.627, 19.188], [1.959, 8.336, 23.881], [3.718, 8.285, 21.929], [0.195, 1.785, 23.516], [9.73, 1.555, 16.59], [3.708, 7.038, 23.517], [8.962, 1.814, 19.303], [8.954, 8.334, 23.894], [3.299, 6.646, 18.485], [1.954, 5.896, 23.94], [1.942, 3.083, 23.884], [5.454, 9.698, 22.413], [10.175, 7.962, 16.675], [8.95, 0.638, 23.942], [3.703, 0.313, 22.123], [5.458, 8.335, 23.892], [7.232, 2.994, 19.683], [3.318, 7.84, 16.68], [5.453, 4.447, 22.425], [9.059, 7.161, 20.058], [3.804, 9.545, 19.318], [1.54, 1.867, 19.175], [8.741, 5.732, 18.706], [5.445, 0.638, 23.94], [7.673, 9.249, 18.062], [1.901, 4.236, 20.195], [7.198, 1.784, 23.524], [10.296, 9.547, 17.918], [8.949, 9.697, 22.415], [0.8, 3.618, 14.468], [8.957, 5.891, 23.946], [3.708, 3.034, 21.936], [6.746, 7.254, 14.0], [3.706, 5.56, 22.132], [8.728, 7.292, 13.935], [2.138, 5.335, 16.227], [5.334, 3.79, 20.104], [9.571, 5.789, 14.911], [8.941, 3.081, 23.9], [7.196, 3.031, 21.939], [1.952, 9.702, 22.409], [1.923, 9.401, 20.255], [0.2, 5.559, 22.132], [1.859, 5.297, 18.183], [2.575, 9.474, 17.625], [8.197, 0.613, 17.555], [8.854, 4.248, 20.333], [6.759, 0.185, 16.129], [5.581, 9.482, 20.325], [3.441, 2.787, 19.754], [4.055, 1.008, 18.976], [0.198, 8.284, 21.932], [7.206, 7.038, 23.524], [0.016, 3.003, 19.789], [7.208, 8.282, 21.934], [1.27, 0.726, 17.315], [9.419, 3.46, 15.348], [10.417, 4.33, 18.223], [1.114, 6.11, 14.004], [4.912, 6.235, 16.218], [0.51, 6.952, 18.404], [2.858, 1.586, 16.166], [5.248, 5.428, 18.201], [2.826, 3.484, 15.154], [10.242, 7.331, 12.796], [3.514, 3.85, 18.076], [8.548, 6.814, 17.095], [4.375, 9.338, 12.47], [4.439, 8.507, 15.202], [6.558, 8.47, 16.216], [4.753, 6.648, 14.041], [4.998, 1.294, 16.716], [7.676, 2.597, 14.378], [8.917, 8.719, 15.293], [5.116, 2.934, 14.975]]}, "structure_after_r2SCAN": {"cell_angstrom": [10.5, 10.5, 29.0], "elements": "O O O O O O Si Si Si O O O Si O Si Si Si Si O O O O O Si O O O Si O O Si O O O Si O O O Si O O Si O O O O O Si Si O Si O O O O O Si O O Si O Si O Si Si Si O O Si O O O O Hf Hf O Hf Hf O O Hf O O O Hf O O O O O O O Hf O Hf O O O O O Hf Hf O O O Hf Hf Hf O Hf O Hf O O O Hf O Hf O O O O O Hf O O O O O Hf O O Hf O Hf O O O Hf O O Hf Hf O Y Y O Y O O O Y Y O O O O O Y Y Y O O O", "tags": "11001100000011010001100001110101101101101100000100001011100001010101011112222112122221212122212121222122211211112112121221211112221211111111221211111111111111111111", "positions_angstrom": [[0.818, 5.118, 11.666], [3.274, 5.384, 10.545], [2.245, 6.961, 5.838], [9.739, 0.756, 5.051], [0.717, 1.155, 10.918], [7.513, 10.18, 9.666], [4.377, 3.445, 6.619], [8.325, 4.834, 6.4], [2.793, 5.748, 6.766], [3.972, 4.904, 5.987], [1.731, 2.239, 8.69], [9.006, 8.667, 5.379], [5.349, 10.462, 12.057], [3.595, 7.921, 10.348], [6.05, 4.673, 8.628], [7.959, 0.166, 11.169], [5.438, 9.182, 6.456], [8.047, 7.608, 6.176], [8.058, 1.578, 6.822], [2.321, 3.078, 11.116], [2.711, 7.22, 12.738], [2.16, 9.079, 7.589], [0.265, 2.458, 6.628], [9.608, 6.411, 8.411], [4.755, 3.789, 8.18], [6.907, 3.889, 9.785], [0.895, 8.182, 15.115], [0.427, 10.099, 11.096], [3.973, 8.956, 5.78], [8.634, 4.264, 11.755], [6.451, 1.424, 6.7], [7.78, 1.788, 11.255], [2.921, 4.708, 13.156], [10.213, 9.863, 7.258], [9.918, 4.749, 10.874], [-0.104, 3.476, 9.988], [1.187, 9.284, 5.181], [5.498, 6.057, 9.337], [5.886, 2.642, 13.746], [9.506, 5.06, 7.512], [9.44, 5.964, 9.931], [2.407, 4.59, 11.644], [5.422, 9.258, 8.099], [1.712, 4.614, 7.238], [3.032, 2.526, 6.506], [6.487, 8.022, 6.049], [5.645, 2.652, 5.988], [3.93, 6.511, 9.58], [9.346, 2.083, 5.962], [3.34, 6.514, 8.079], [2.411, 8.58, 6.053], [6.914, 4.845, 7.247], [6.902, 9.868, 12.161], [8.411, 7.38, 7.785], [0.38, 9.418, 9.67], [9.394, 10.092, 11.677], [1.165, 2.475, 10.169], [0.404, 7.352, 8.182], [8.251, 6.157, 5.463], [1.647, 2.975, 7.26], [6.047, 0.08, 5.896], [3.015, 8.481, 11.809], [5.942, 1.275, 8.233], [7.314, 3.372, 11.283], [10.173, 9.781, 5.638], [5.977, 10.426, 9.118], [8.738, 3.546, 5.478], [5.106, 0.226, 10.454], [0.667, 8.96, 8.202], [6.082, 3.59, 12.331], [1.674, 9.41, 11.837], [5.346, 1.234, 13.021], [5.92, 1.697, 17.914], [1.079, 4.619, 21.971], [8.076, 4.612, 21.977], [-0.672, 0.477, 21.679], [-0.667, 7.202, 23.072], [-0.79, 8.801, 19.334], [4.202, 9.15, 17.239], [6.33, 5.728, 21.692], [6.445, 8.612, 19.39], [6.33, 0.479, 21.686], [4.582, 6.058, 23.503], [-0.688, 3.199, 21.488], [2.829, 1.949, 23.072], [8.097, 9.857, 19.92], [1.078, 0.809, 23.489], [6.531, 4.418, 17.778], [4.576, 3.247, 23.456], [5.918, 6.859, 18.587], [1.088, 8.502, 23.435], [2.846, 8.451, 21.483], [-0.676, 1.95, 23.071], [9.255, 1.81, 16.366], [2.837, 7.204, 23.071], [8.224, 2.009, 18.916], [8.083, 8.499, 23.449], [2.698, 7.019, 18.247], [1.083, 6.062, 23.495], [1.071, 3.249, 23.438], [4.583, 9.864, 21.967], [9.659, 8.047, 16.164], [8.079, 0.804, 23.497], [2.832, 0.479, 21.677], [4.587, 8.5, 23.447], [6.448, 3.075, 19.257], [2.669, 7.877, 16.19], [4.582, 4.613, 21.98], [8.208, 7.362, 19.61], [2.935, 9.433, 18.909], [0.728, 2.056, 18.829], [7.855, 5.948, 18.27], [4.574, 0.804, 23.494], [6.932, 9.436, 17.687], [1.052, 4.458, 19.801], [6.327, 1.95, 23.079], [9.495, 9.771, 17.46], [8.078, 9.863, 21.97], [0.468, 4.043, 14.515], [8.086, 6.057, 23.501], [2.837, 3.2, 21.49], [6.484, 7.111, 13.778], [2.834, 5.726, 21.687], [8.35, 7.678, 13.428], [1.443, 5.954, 16.092], [4.511, 3.883, 19.635], [9.261, 6.445, 14.744], [8.07, 3.247, 23.454], [6.325, 3.197, 21.494], [1.081, 9.868, 21.963], [1.045, 9.602, 19.811], [-0.671, 5.725, 21.686], [1.124, 5.681, 17.992], [1.776, 9.454, 17.2], [7.653, 0.745, 17.148], [8.032, 4.445, 19.885], [6.305, 0.313, 15.684], [4.706, 9.566, 19.882], [2.605, 2.85, 19.333], [3.152, 1.026, 18.649], [-0.673, 8.45, 21.486], [6.335, 7.204, 23.078], [-0.787, 3.249, 19.328], [6.336, 8.448, 21.488], [0.693, 0.85, 16.96], [9.074, 3.763, 15.349], [9.645, 4.6, 17.734], [0.732, 6.285, 13.726], [3.979, 5.751, 15.805], [-0.184, 7.255, 18.063], [2.361, 1.744, 15.927], [4.482, 5.414, 17.87], [2.562, 3.813, 15.272], [9.851, 7.226, 12.307], [2.59, 4.067, 17.715], [7.861, 7.082, 16.692], [4.236, 9.369, 12.434], [4.123, 8.19, 14.893], [6.155, 8.609, 15.788], [4.507, 6.325, 13.784], [4.345, 0.945, 16.532], [7.336, 2.836, 14.42], [8.459, 9.029, 14.869], [4.695, 3.001, 14.779]]}, "run_times": ["melt and quench of 2 cells with the learned potential PET-MAD, 64 runs (164 atoms): 2,638 to 8,267 s each on 4 vCPUs (AMD EPYC, Intel Xeon).", "r²SCAN relaxation, 128 runs (164 atoms): 107 to 719 s each on 16 vCPUs (AMD EPYC, Intel Xeon).", "HSE06 single point, 4 runs (164 atoms): 399 to 619 s each on 16 vCPUs (AMD EPYC, Intel Xeon)."]}